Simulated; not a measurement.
{"formula": "HfCrP", "space_group": "Pnma", "property": "dilute substitutional solute", "of": {"solute": "Bi"}, "method": {"name": "r²SCAN supercell, relaxed in a fixed cell and corrected for its strain", "program": "dft", "known_error": "In pure non-magnetic metals, plain r²SCAN missed 22 measured heats of solution by 0.13 eV on average and up to 0.5, 32 changes of volume by 0.6 Å³ and up to 3.8, with transition metals' the worst, and 18 bindings with a vacancy by 0.07 eV and up to 0.2, and all three heats at saturation were 0.3 to 0.7 eV too high; no compound was checked; no magnet was checked in this functional."}, "notes": ["One atom of Bi took the place of one of P or Hf or Cr in an antiferromagnetic supercell of 48 atoms that repeats every 9.7 Å, and the atoms were relaxed in the fixed cell. Each of three unlike sites was calculated.", "The values leave out spin–orbit coupling.", "The remaining notes are on the crystal's structure and ground state.", "r²SCAN puts the magnetic metals Cr, Fe and Co too low in energy beside many of their compounds, so one that has been made can seem unstable, most of all where that element is among its competing phases.", "r²SCAN can give a metal moments that are too large, or that the real one lacks, and can choose the wrong order."], "structure": {"cell": {"a": 6.36, "b": 3.693, "c": 7.58}, "sites": [["Hf", "4c", 0.0289, 0.25, 0.173], ["Cr", "4c", 0.1379, 0.25, 0.5568], ["P", "4c", 0.2665, 0.25, 0.865]], "relaxed_in": "r²SCAN", "starting_structure": "a calculated one from the Materials Cloud three-dimensional crystals database, as copied in the data set Massive Atomic Diversity"}, "values": {"replaces": "P", "heat_of_solution_from_its_element_eV": 2.04, "chemical_potential_of_the_replaced_atom_for_that_heat_from_its_element_eV": -2.32, "heat_of_solution_at_saturation_eV": 2.27, "change_of_volume_Å3_per_solute_atom": 17.4}, "ground_state": {"method": "r²SCAN", "program": "dft", "energy_above_hull_meV_per_atom": 11, "magnetic_order": "antiferromagnetic"}, "notes_on_the_results": {"notes": ["Its heat of solution on P is 2.04 eV, counted from rhombohedral Bi (space group R-3m). That is for the growth of the host that favours the solute most, with a chemical potential, counted from the element at 0 K, of −2.32 eV for P, in equilibrium with solid HfP from the Materials Project and solid Hf₃P₂ from the Materials Project. The heat would be 3.27 eV on Hf and 4.75 eV on Cr, in the growth that favours each. So those differences needn't be site preferences. The Bi prefers the site of P to that of Hf by 2.33 eV where the host is grown poorest in P, and the site of P to that of Hf by 0.13 eV where it is poorest in Hf or Cr. At saturation the heat on P is 2.27 eV, with chemical potentials, counted from the elements at 0 K, of 0.00 eV for Bi and −2.09 eV for P, in equilibrium with solid HfP from the Materials Project and solid Hf₂BiP (structure by analogy). That heat depends on how stable solid Hf₂BiP really is, for which only a predicted structure was used. The higher the heat at saturation, the less dissolves.", "With the Bi on P, relaxing moves the nearest atoms: 4 Cr by 0.18 Å outwards on average; 5 Hf by 0.13 Å outwards on average. The Bi ends 0.05 Å off the site, and as nearest neighbours has 4 Cr at 2.60 to 2.67 Å and 5 Hf at 2.80 to 2.86 Å. By the cell's stress and the host's bulk modulus, each atom of Bi would swell the crystal by 17.4 Å³, or 117% of a mean atom's volume. For the fixed cell's strain, 0.14 eV has been taken off its energy there. For a large misfit, larger cells changed the heats by up to 0.2 eV in our three tests, and may change them by more. The Bi has next to no moment.", "On Hf the Bi would change the volume by +12.7 Å³, and has 5 P at 2.83 to 2.87 Å, 6 Cr at 2.86 to 3.10 Å and 3 Hf at 3.15 to 3.38 Å. On Cr it would change the volume by +16.9 Å³, and has 4 P at 2.74 to 2.77 Å, 2 Cr at 2.76 Å and 6 Hf at 2.95 to 3.12 Å.", "No site between the atoms was calculated. Each cell was relaxed again after the Bi had been pushed 0.3 Å off its place, so that no symmetry could hold it. That gained no more than 0.02 eV. A lower form may still have been missed. Zero-point motion and the entropy of vibrations are left out."]}, "run_times": {"this_property": ["Choice of a supercell: 2 s on 16 vCPUs (AMD EPYC).", "r²SCAN single point, 6 runs (spin-polarised): from 37 s (12 atoms, 864 k-points) to 8.2 min (48 atoms, 6×6×6 k-mesh) on 16 vCPUs, summing to 24 min.", "r²SCAN relaxation in a fixed cell, 9 runs (48 atoms, 3×3×3 k-mesh, spin-polarised): from 80 s (4 steps) to 3.6 min (5 steps) on 16 vCPUs, summing to 18 min.", "Together these used 11 vCPU-hours.", "Its runs, timed or not, include those on the perfect crystal, but not any shared ones behind its elements' energies and its competing phases."]}}